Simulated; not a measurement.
{"material": "amorphous Si₀.₉Zr₀.₁O₂ on GaN", "family": "amorphous insulators on GaN and silicon carbide", "design": {"channel": "GaN", "host": "Si", "guest": "Zr", "share": 0.1, "nitrogen": 0}, "what": "one cell of amorphous Si₀.₉Zr₀.₁O₂", "formula": "Zr4O76Si34", "method": "Quenched from the melt with the learned potential PET-MAD, which also gave the vibrations, and relaxed with its cell in r²SCAN (our DFT code). The gap with vibrations is from one snapshot, so its difference from the gap at rest is noisy. A gap is at Γ. It passes over one filled level for every 20 anions, and up to as many empty ones that are spread over fewer than ten atoms. The optical permittivity is from r²SCAN in VASP.", "check_against_measurements": {"summary": "Barriers for holes were compared with 18 photoemission values from three groups, mostly of simple oxides on GaN. A change of insulator within one group's values was 0.63 eV off, against 1.03 eV for predicting no change, but among the metal oxides alone it was hardly better than predicting no change. Barriers for electrons failed the same check (1.6 eV off, no better than no change), and oxynitrides, the interface's own dipole and the other properties are unchecked.", "properties": {"barrier for holes": {"bar": "missed, with an error in a change of 0.63 eV, where 0.5 was allowed and predicting no change gives 1.03", "least_change_taken_as_resolved": "0.65 eV"}}, "failed": {"barrier for electrons": "an error in a change of 1.63 eV, against a bar of 0.50 and 1.60 for predicting no change"}}, "known_limit": "Against 12 measured cases on GaN and SiC, ten of this method's conduction edges were within about 0.8 eV, as often high as low. MgO's was about 3 eV too low, and that of an oxide of Al and Ti 1.5 eV too high. So a change in the barrier for electrons between insulators was no better than predicting none.", "caveats": ["By our own rule, a cell is partly crystallised if its cations' strongest Bragg peak is over half a perfect crystal's. Glassy ones have 0.15 to 0.4 of it, and some lie between.", "The hybrid's gaps of these glasses can miss those of real films by about 2 eV either way. Silica's is 9.9 eV against a measured 8.9 (Afanas'ev and Stesmans, 2000), and MgO's barriers on GaN are 2.3 eV for holes and 0.1 for electrons, against a measured 1.2 and 2.8 (Supardan and colleagues, 2019)."], "quench_ps": 13.8, "partly_crystallised": false, "density_g_cm3": 2.488, "optical_permittivity_zz": 2.299, "gap_ev": {"r2scan": 5.732, "hse06": 6.931, "dielectric_dependent_pbe0": 9.634, "dielectric_dependent_pbe0_with_vibrations": 9.374}, "cations": {"Si": {"anions_around": 4.0, "median_bond_angstrom": 1.62}, "Zr": {"anions_around": 5.0, "median_bond_angstrom": 1.999}}, "largest_force_left_ev_angstrom": 0.048, "structure_from_learned_potential": {"lattice_angstrom": [[11.928, 0.0, 0.0], [0.0, 11.928, 0.0], [0.0, 0.0, 11.928]], "sites_fractional": [["O", 0.8352, 0.6662, 0.8871], ["O", 0.6359, 0.2565, 0.2851], ["O", 0.0118, 0.4389, 0.3568], ["Si", 0.069, 0.9242, 0.2988], ["Si", 0.9077, 0.9869, 0.7699], ["O", 0.9818, 0.7472, 0.5445], ["O", 0.9627, 0.2908, 0.8892], ["Si", 0.2019, 0.8466, 0.0945], ["Si", 0.2918, 0.6133, 0.4762], ["O", 0.4647, 0.6799, 0.1142], ["Si", 0.8684, 0.6674, 0.5456], ["O", 0.3277, 0.8571, 0.1425], ["O", 0.2387, 0.0191, 0.8219], ["Si", 0.9142, 0.846, 0.4689], ["Si", 0.3538, 0.9552, 0.7909], ["Si", 0.5305, 0.3383, 0.312], ["Zr", 0.8575, 0.1267, 0.5719], ["O", 0.5277, 0.9037, 0.0925], ["Si", 0.2677, 0.3198, 0.6893], ["O", 0.435, 0.5813, 0.7319], ["O", 0.3158, 0.2967, 0.5631], ["O", 0.6549, 0.5816, 0.7933], ["Si", 0.4538, 0.8084, 0.1563], ["Si", 0.0267, 0.2378, 0.9958], ["O", 0.1959, 0.733, 0.0228], ["O", 0.8439, 0.4581, 0.7994], ["O", 0.223, 0.3652, 0.3659], ["Si", 0.5567, 0.524, 0.7199], ["O", 0.8279, 0.6426, 0.672], ["Si", 0.303, 0.2759, 0.4273], ["O", 0.6671, 0.5296, 0.0646], ["O", 0.9607, 0.5312, 0.0801], ["O", 0.8486, 0.2538, 0.6976], ["O", 0.5247, 0.2519, 0.9275], ["O", 0.9317, 0.8546, 0.7904], ["Zr", 0.475, 0.0102, 0.9833], ["Si", 0.7561, 0.2315, 0.3465], ["O", 0.1901, 0.0497, 0.5927], ["O", 0.9412, 0.8164, 0.0079], ["O", 0.3923, 0.5185, 0.4824], ["O", 0.4322, 0.4484, 0.9497], ["O", 0.4912, 0.41, 0.2033], ["O", 0.5534, 0.6407, 0.399], ["Si", 0.9396, 0.7573, 0.8851], ["O", 0.8529, 0.9716, 0.1485], ["O", 0.6368, 0.1603, 0.7572], ["O", 0.807, 0.0118, 0.6848], ["O", 0.4549, 0.0543, 0.7965], ["O", 0.9492, 0.1581, 0.0733], ["O", 0.0504, 0.685, 0.8649], ["Zr", 0.507, 0.5207, 0.0824], ["Si", 0.4761, 0.7521, 0.3982], ["O", 0.5076, 0.8244, 0.5081], ["O", 0.7418, 0.1578, 0.4579], ["O", 0.7985, 0.7654, 0.4756], ["O", 0.7483, 0.2895, 0.8977], ["O", 0.0177, 0.0605, 0.7365], ["O", 0.0745, 0.3385, 0.0727], ["O", 0.1318, 0.1634, 0.9521], ["Si", 0.8543, 0.3214, 0.8119], ["Si", 0.8344, 0.8546, 0.0853], ["O", 0.1649, 0.9529, 0.0183], ["Si", 0.5792, 0.0407, 0.7336], ["O", 0.82, 0.5273, 0.275], ["O", 0.8341, 0.1652, 0.2568], ["O", 0.3354, 0.0905, 0.0117], ["O", 0.2648, 0.6468, 0.6049], ["O", 0.6384, 0.9466, 0.8158], ["O", 0.1195, 0.8469, 0.1998], ["O", 0.8498, 0.031, 0.8883], ["O", 0.5796, 0.4232, 0.4056], ["O", 0.7984, 0.7487, 0.1583], ["Si", 0.1413, 0.4673, 0.333], ["Si", 0.7267, 0.9835, 0.9151], ["Si", 0.9164, 0.0871, 0.184], ["Si", 0.7914, 0.5824, 0.7863], ["O", 0.1604, 0.2389, 0.7081], ["O", 0.2567, 0.6422, 0.8276], ["Si", 0.4468, 0.9299, 0.5634], ["Si", 0.2371, 0.0358, 0.4657], ["O", 0.1508, 0.4986, 0.2009], ["Si", 0.6455, 0.208, 0.8852], ["O", 0.5506, 0.0086, 0.6074], ["Si", 0.5289, 0.5279, 0.4704], ["O", 0.969, 0.8455, 0.3437], ["O", 0.1643, 0.9497, 0.3922], ["O", 0.0264, 0.0457, 0.2522], ["Si", 0.2997, 0.579, 0.7172], ["O", 0.2448, 0.1559, 0.4054], ["O", 0.2459, 0.4539, 0.704], ["Si", 0.4563, 0.3513, 0.8594], ["O", 0.5439, 0.3957, 0.764], ["O", 0.3658, 0.9903, 0.4757], ["O", 0.1826, 0.5714, 0.4104], ["O", 0.3441, 0.7186, 0.4086], ["O", 0.4942, 0.8203, 0.2851], ["O", 0.5917, 0.5308, 0.59], ["O", 0.7324, 0.8787, 0.9963], ["Si", 0.1646, 0.6456, 0.9254], ["O", 0.9121, 0.9741, 0.5037], ["O", 0.8715, 0.5451, 0.4868], ["O", 0.3947, 0.8877, 0.901], ["Si", 0.083, 0.473, 0.085], ["Si", 0.2151, 0.0595, 0.9527], ["Si", 0.8804, 0.4642, 0.3782], ["O", 0.6512, 0.0914, 0.9673], ["O", 0.3538, 0.2927, 0.7928], ["O", 0.156, 0.5227, 0.9813], ["Zr", 0.8117, 0.5871, 0.1261], ["O", 0.8192, 0.3445, 0.3898], ["O", 0.0159, 0.1789, 0.5509], ["O", 0.4249, 0.2737, 0.3676], ["O", 0.37, 0.8945, 0.6725], ["Si", 0.0968, 0.1334, 0.6477]]}, "structure_after_r2scan": {"lattice_angstrom": [[12.039, 0.004, -0.215], [0.004, 11.668, -0.091], [-0.215, -0.091, 12.053]], "sites_fractional": [["O", 0.8421, 0.67, 0.8805], ["O", 0.6287, 0.2525, 0.2802], ["O", 0.0113, 0.4341, 0.3586], ["Si", 0.0609, 0.9163, 0.2924], ["Si", 0.913, 0.9875, 0.7637], ["O", 0.9782, 0.7503, 0.5405], ["O", 0.9626, 0.2908, 0.887], ["Si", 0.2094, 0.8464, 0.1032], ["Si", 0.2928, 0.6137, 0.4789], ["O", 0.4753, 0.689, 0.1246], ["Si", 0.8656, 0.6695, 0.5423], ["O", 0.3308, 0.8598, 0.1625], ["O", 0.2437, 0.0113, 0.8309], ["Si", 0.9112, 0.8442, 0.457], ["Si", 0.361, 0.9525, 0.8037], ["Si", 0.5248, 0.3337, 0.314], ["Zr", 0.8578, 0.1263, 0.564], ["O", 0.5277, 0.9205, 0.1136], ["Si", 0.2747, 0.3183, 0.686], ["O", 0.4373, 0.5927, 0.7376], ["O", 0.3218, 0.289, 0.5628], ["O", 0.659, 0.5911, 0.7932], ["Si", 0.4593, 0.8186, 0.1725], ["Si", 0.0263, 0.2348, 0.9933], ["O", 0.2124, 0.7329, 0.0263], ["O", 0.8446, 0.4607, 0.7906], ["O", 0.2198, 0.3588, 0.369], ["Si", 0.5562, 0.531, 0.7259], ["O", 0.8232, 0.6483, 0.6655], ["Si", 0.3032, 0.2683, 0.4276], ["O", 0.6662, 0.5206, 0.0687], ["O", 0.9618, 0.5301, 0.0758], ["O", 0.8448, 0.2504, 0.6953], ["O", 0.5309, 0.2573, 0.9319], ["O", 0.9428, 0.8546, 0.7881], ["Zr", 0.4832, 0.0234, 0.9967], ["Si", 0.7524, 0.2303, 0.3379], ["O", 0.1835, 0.0443, 0.5922], ["O", 0.9381, 0.8258, 0.0054], ["O", 0.3905, 0.5147, 0.4872], ["O", 0.4301, 0.4535, 0.9557], ["O", 0.4873, 0.4144, 0.2106], ["O", 0.5514, 0.6341, 0.4054], ["Si", 0.9456, 0.7612, 0.8858], ["O", 0.8372, 0.9763, 0.1382], ["O", 0.6289, 0.17, 0.7527], ["O", 0.8169, 0.0053, 0.6712], ["O", 0.4563, 0.0578, 0.8046], ["O", 0.9478, 0.1564, 0.0677], ["O", 0.0558, 0.6871, 0.8753], ["Zr", 0.5084, 0.5246, 0.0905], ["Si", 0.477, 0.7495, 0.4073], ["O", 0.5046, 0.8142, 0.5248], ["O", 0.7424, 0.154, 0.4461], ["O", 0.7959, 0.7646, 0.4663], ["O", 0.751, 0.295, 0.8932], ["O", 0.0215, 0.0637, 0.7363], ["O", 0.0763, 0.3354, 0.0734], ["O", 0.1301, 0.1598, 0.9507], ["Si", 0.8541, 0.3219, 0.8081], ["Si", 0.826, 0.8564, 0.0725], ["O", 0.1756, 0.9554, 0.0281], ["Si", 0.5694, 0.0482, 0.7304], ["O", 0.828, 0.534, 0.2726], ["O", 0.8302, 0.1717, 0.2453], ["O", 0.3408, 0.1009, 0.0133], ["O", 0.2694, 0.6541, 0.6056], ["O", 0.6433, 0.9494, 0.7926], ["O", 0.1181, 0.8405, 0.1966], ["O", 0.8491, 0.0312, 0.8767], ["O", 0.5745, 0.4123, 0.4156], ["O", 0.7927, 0.7481, 0.1426], ["Si", 0.1389, 0.4639, 0.3364], ["Si", 0.7269, 0.9828, 0.897], ["Si", 0.9098, 0.0882, 0.1758], ["Si", 0.7929, 0.5878, 0.7793], ["O", 0.1666, 0.24, 0.7048], ["O", 0.2553, 0.6391, 0.8292], ["Si", 0.4369, 0.9207, 0.5736], ["Si", 0.2281, 0.025, 0.4681], ["O", 0.147, 0.4981, 0.2068], ["Si", 0.6467, 0.2142, 0.8809], ["O", 0.5296, 0.0189, 0.6063], ["Si", 0.5256, 0.5217, 0.4772], ["O", 0.9627, 0.8345, 0.3333], ["O", 0.1508, 0.9421, 0.3921], ["O", 0.0165, 0.0394, 0.2458], ["Si", 0.3031, 0.5846, 0.7176], ["O", 0.2454, 0.145, 0.4075], ["O", 0.2547, 0.4556, 0.6963], ["Si", 0.4574, 0.3562, 0.8647], ["O", 0.5436, 0.4033, 0.775], ["O", 0.3496, 0.9658, 0.4823], ["O", 0.1813, 0.5699, 0.4154], ["O", 0.3456, 0.7154, 0.4075], ["O", 0.5005, 0.8255, 0.3019], ["O", 0.5873, 0.527, 0.5975], ["O", 0.7262, 0.8767, 0.9781], ["Si", 0.1716, 0.6442, 0.9302], ["O", 0.912, 0.9769, 0.4862], ["O", 0.8727, 0.5427, 0.487], ["O", 0.4098, 0.8919, 0.9154], ["Si", 0.0842, 0.4728, 0.0868], ["Si", 0.2207, 0.0602, 0.9576], ["Si", 0.882, 0.4646, 0.3761], ["O", 0.6563, 0.0919, 0.9553], ["O", 0.3591, 0.2928, 0.7926], ["O", 0.1596, 0.5213, 0.9884], ["Zr", 0.8137, 0.5827, 0.122], ["O", 0.8135, 0.3471, 0.3824], ["O", 0.0138, 0.1826, 0.5516], ["O", 0.4195, 0.2664, 0.3627], ["O", 0.3735, 0.8869, 0.6871], ["Si", 0.0964, 0.1341, 0.6468]]}, "run_times": ["r²SCAN and HSE06 on the channel's crystal in our DFT code (4 atoms): 11 s on 16 vCPUs (Intel Xeon).", "melt, quench and vibrations of the glass with PET-MAD, 6 runs (114 atoms): 2,374 to 2,482 s each on 4 vCPUs (AMD EPYC).", "r²SCAN relaxation of the glass in our DFT code, 6 runs (114 atoms): 124 to 277 s each on 16 vCPUs (AMD EPYC, Intel Xeon).", "levels of the glass in our DFT code, once with HSE06 and twice with dielectric-dependent PBE0, 6 runs (114 atoms): 188 to 464 s each on 16 vCPUs (AMD EPYC, Intel Xeon).", "melt and quench of the insulator on the channel with PET-MAD, 10 runs (297 atoms): 1,053 to 2,272 s each on 16 vCPUs (AMD EPYC, Intel Xeon).", "r²SCAN relaxation of the stack in our DFT code, 10 runs (387 atoms): 348 to 521 s each on 16 vCPUs (AMD EPYC)."]}